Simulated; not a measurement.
{"formula": "Y3Mg3Rh2Ag", "space_group": "P-62m", "property": "electric field gradients and quadrupole couplings", "method": {"name": "r²SCAN", "program": "dft", "known_error": "In our tests on 74 crystals, 83 quadrupole couplings of various elements lay typically 10% from the measured ones, and within 25% four times in five, though small ones can be far off."}, "notes": ["The gradients are for atoms at rest. Vzz is the tensor's principal value of largest size. A coupling is the size of eQVzz/h, for the isotope's tabulated quadrupole moment Q (Stone, IAEA, INDC(NDS)-0833, 2021)."], "caution": "Some of these results are doubtful; see the notes after them.", "structure": {"cell": {"a": 7.451, "c": 4.009}, "sites": [["Y", "3f", 0.4205, 0, 0], ["Mg", "3g", 0.747, 0, 0.5], ["Rh", "2d", "1/3", "2/3", 0.5], ["Ag", "1a", 0, 0, 0]], "relaxed_in": "r²SCAN", "starting_structure": "a calculated one from the Open Quantum Materials Database"}, "values": {"sites": {"Y": {"Vzz_1e21_V_per_m2": 3.97, "asymmetry": 0.53}, "Mg": {"Vzz_1e21_V_per_m2": -0.34, "asymmetry": 0.54, "Vzz_axis": "at right angles to c", "isotope": "25Mg", "quadrupole_coupling_size_MHz": 1.66, "highest_NQR_line_MHz": 0.473}, "Rh": {"Vzz_1e21_V_per_m2": 6.5, "asymmetry": 0.0}, "Ag": {"Vzz_1e21_V_per_m2": 4.76, "asymmetry": 0.0}}}, "ground_state": {"method": "r²SCAN", "program": "dft", "energy_above_hull_meV_per_atom": 17, "magnetic_order": "none"}, "notes_on_the_results": {"notes": ["At Y, Rh and Ag, a coarser mesh of k-points may change the gradient by up to a quarter, or by 0.04 × 10²¹ V/m² where it is small."]}, "run_times": {"this_property": ["r²SCAN single point with electric field gradients (9 atoms, 2,420 k-points): 18 s on 16 vCPUs (AMD EPYC).", "r²SCAN single point with electric field gradients (9 atoms, 1,296 k-points): 41 s on 4 vCPUs (AMD EPYC).", "Together these used 7.5 vCPU-minutes."]}}